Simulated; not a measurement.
{"title": "Selective deposition: binding and first reactions of SiMe₃(NMe₂) [(dimethylamino)trimethylsilane] on bare RuO₂(110)", "notation": "A star marks what is bound to the surface. Me is methyl and NMe₂ is dimethylamido.", "series": [{"series": "Selective deposition: SiMe₃(NMe₂) [(dimethylamino)trimethylsilane] on each surface", "what_changes": "the surface"}, {"series": "Selective deposition: each inhibitor on bare RuO₂(110)", "what_changes": "the inhibitor"}], "method": {"slab": "The slab was cut from the bulk crystal, with 3 trilayers. The lowest is held at the bulk's places. For this record DFT relaxed all but the 36 held atoms of the slab's 108 (Ru₃₆O₇₂), in a periodic cell of 11.25 by 11.25 Å at 112° (1.18 nm²) that is 30 Å high.", "dft": "Plane-wave PAW DFT, with a cutoff of 540 eV (around which the plane waves fade out), a 3×3 mesh of k-points centred on Γ, Gaussian smearing of 0.2 eV and a dipole correction. Each gas is one molecule in a box, at the same cutoff. Structures were converged on r²SCAN+rVV10's own forces, to 0.03 eV/Å unless a doubt says otherwise, by our optimiser, in which a learned potential only chooses the next point. Each energy is then a single point with a search for lower electronic states, magnetic ones included. That search keeps the slab's magnetic order.", "search_for_poses": "Poses of the whole molecule were proposed by the learned potential PET-MAD-S 1.6.0, the learned potential PET-OMat-S 1.0.0 and another learned potential, from 320 starts and by brief heating. DFT relaxed 6 of the lowest. The bound state is the lowest that stayed whole, of those and of the reactions' own starts, and a lower one may exist.", "search_for_reactions": "The sorts of reaction were chosen by rule, from the molecule's groups and the face's sites. Each was searched with the potential PET-MAD (PET-MAD-S 1.6, learned from r²SCAN without spin), with D3(BJ) added, from many docked starts at a few sites of each kind and from the lowest poses, by climbing from half-made bonds and by driving them. DFT followed the likeliest paths of the likeliest sorts, going by their tops and by how firmly their products are held. A product is its own path's, and a lower one may lie at another site. A saddle has a negative curvature in DFT, and was followed down on both sides. No barrier was searched for between the gas, the bound state and a path's own start. A lower path, or another reaction altogether, may exist.", "warnings": "The optimiser's points go through the program's interface for dynamics, which can warn of a trajectory's energy whenever the search jumps to an unrelated structure. A real change of electronic state at a given structure shows against its single point, and is then listed as a doubt.", "states": "All of these are r²SCAN+rVV10's, unless a key names another method. An atom's number is its place in the cell, and a bonded neighbour is any atom within about 1.3 times the sum of the covalent radii, which at a saddle can be a mere contact. Energies count from the surface before the step, with any arriving gas far away. An imaginary wavenumber is from DFT's curvature along a direction that the optimiser's model gave, so its size is a lower limit. Atoms' moments are Hirshfeld's. Where a molecule has no bound empty level, its LUMO is a state of its box. A d band's centre is taken from 10 eV below the Fermi level to 5 eV above. The dipole is the whole cell's, and is positive where its positive end is on top. Lists of vibrations hold the other atoms still, and so can give a smaller imaginary one. Positions are those of the molecule and the atoms that hold it, with the vacuum along +z."}, "known_errors": ["This method's transition states missed our check against measurements: r²SCAN+rVV10 put 18 of 19, mostly of small molecules on silicon and metals, lower against the gas than experiments do, and was off by 0.38 eV on average (76% of their mean size, or 3.7 decades in a rate at 250 °C), and rev-vdW-DF2 by 0.30 eV (59%). A second check judged r²SCAN+rVV10's mean errors by pass marks that we fixed beforehand. Its measurements are mostly of small molecules, and its desorptions mostly of weakly bound ones, near 200 K. The 55 free-energy barriers to desorption from metals were 22% off, mostly too high, which passes, but is no better than guessing one value for all (rev-vdW-DF2 was 30% off, mostly too low, and misses). Without Au and Ag r²SCAN+rVV10's error is 32%, which would miss. The 31 on bare oxides and graphite were 18% off, which passes (rev-vdW-DF2 was 29% off, and misses). The 20 prefactors of desorption were 1.5 decades off, mostly too high, which only just passes, but is no better than guessing one value for all. The 16 free-energy barriers to a first reaction on metals were 26% off, mostly too low, which misses (rev-vdW-DF2 was 26% off, mostly too low, and misses). The 14 free-energy barriers to a layer's decomposition on metals were 51% off, mostly too high, which misses, and is no better than guessing one value for all (rev-vdW-DF2 was 50% off, and misses). The worst was four times too high, in a perfect layer that left its fragments no free site, and 3 more layers gave no value. The 10 chances that a precursor reacts at a collision were 4.2 decades off, too high in 8, which misses, and is no better than guessing one value for all (rev-vdW-DF2 was 4.0 decades off, too high in 8, and misses). About half of those references are our estimates from the dose that saturates a face, whereas the calculation is for its best site. The 12 chances that H₂ or CH₄ reacts at a collision with a metal were 1.6 decades off, too high in 12, which passes (rev-vdW-DF2 was 1.0 decades off, too high in 10, and passes). The 43 full layers' densities were 27% off, which misses. On metals the outcome was right for 42 of 43 molecules that react on heating, and 18 of 27 that leave whole, which misses. Another 5 of its slowest cases hadn't ended. No rate was checked for a precursor of Mo, Ru or Hf, on a native oxide, or for any precursor on a layer.", "In r²SCAN+rVV10, 39 bound states moved by 0.02 eV on average (1% of the binding), and by 0.2 eV at most. The tops of 34 fastest reactions moved by 0.11 eV (11% of the barrier): four were lower by 0.1 to 0.5 eV, and three were higher, the worst by 0.8 and 1.2 eV. Once a slower reaction's top fell by 0.5 eV, which made it the fastest. Both searches share their potentials and their rules for sites, so they can miss the same path.", "Outside the rates, energies are electronic ones, extrapolated to no smearing, with no zero-point, thermal or entropy terms and no spin–orbit coupling. They hold for this slab and coverage, and the slab's size wasn't varied for this case.", "The face is one ideal slab, without steps, defects or impurities other than any that its description names, and it carries one such molecule in each cell.", "These are calculated steps on ideal slabs, and no forecast of whether or where a film grows, even where the methods agree. A rule that we built on such steps called 22 of 50 published cases of selective deposition rightly (44%), where always saying “no selectivity” gets 25."], "binding": {"value": {"quantity": "adsorption energy, which is negative where it binds. With its sign turned it's the barrier to desorption, if none lies in the way of adsorption", "eV": {"r²SCAN+rVV10": -1.82, "optB88-vdW": -1.82, "rev-vdW-DF2": -1.62, "RPBE": 0.44}}, "relaxed_poses_above_the_lowest_in_r²SCAN+rVV10_eV": "0.00 (it reacted), 0.52 (it reacted), 1.03 (it reacted), 1.45, 1.81, 1.95. These are the relaxations' own energies, before any search for a lower magnetic state.", "held_by": "1 bond between its N and the face's Ru", "shortest_distances_Å": {"its N to the face's Ru": 2.42}, "its_most_stretched_bond": "Si–N, by 6%", "states": {"the surface alone": {"bonded_neighbours_Å": {"Ru79": "O67 1.85, O93 1.97, O91 1.97, O101 1.97, O100 1.97", "Ru80": "O68 1.85, O102 1.97, O101 1.97, O91 1.97, O92 1.97"}, "bader_charges_e": {"Ru79": 1.73, "Ru80": 1.73}, "moments_muB": {"cell": 10.12, "Ru79": -0.88, "Ru80": -0.88}, "work_function_eV": 5.67, "d_band_centres_from_the_fermi_level_eV": {"Ru79": -1.42, "Ru80": -1.42}, "cell's_moment_by_method_muB": {"r²SCAN+rVV10": 10.1, "rev-vdW-DF2": 6.4, "optB88-vdW": 6.9, "RPBE": 7.6}, "dipole_e_Å": 0.07}, "the free molecule": {"bonded_neighbours_Å": {"Si109": "N123 1.73, C110 1.87, C114 1.87, C118 1.88", "H119": "C118 1.09", "N123": "C122 1.45, C124 1.45, Si109 1.73"}, "bader_charges_e": {"Si109": 3.02, "H119": -0.01, "N123": -1.51}, "homo_lumo_gap_eV": {"r²SCAN+rVV10": 4.76}}, "the bound molecule": {"bonded_neighbours_Å": {"Ru79": "O67 1.95, O101 1.97, O100 1.97, O91 1.97, O93 1.98, N123 2.42", "Ru80": "O68 1.87, O101 1.98, O92 1.98, O102 1.99, O91 1.99", "Si109": "N123 1.84, C114 1.85, C118 1.87, C110 1.87", "H119": "C118 1.11", "N123": "C122 1.48, C124 1.49, Si109 1.84, Ru79 2.42"}, "bader_charges_e": {"Ru79": 1.76, "Ru80": 1.7, "Si109": 2.97, "H119": 0.04, "N123": -1.4, "sum over the atoms from the gas": 0.27}, "moments_muB": {"cell": 10.11, "Ru79": -0.96, "Ru80": -0.73, "Si109": 0.0, "H119": 0.0, "N123": 0.0}, "work_function_eV": 4.54, "dipole_e_Å": 0.82}}, "vibrations": {"method": "r²SCAN+rVV10, harmonic, with imaginary wavenumbers written as negative", "moving_atoms": "C5H15NO2Si", "zero_point_energy_less_the_reactants_eV": 0.12, "wavenumbers_per_cm": [3181, 3163, 3161, 3117, 3111, 3094, 3091, 3077, 3026, 3026, 3023, 3022, 3019, 2975, 2894, 1512, 1495, 1493, 1478, 1468, 1459, 1452, 1451, 1443, 1437, 1428, 1415, 1283, 1273, 1231, 1196, 1178, 1120, 1106, 1015, 908, 903, 860, 835, 774, 763, 724, 688, 678, 663, 584, 564, 552, 494, 473, 466, 421, 377, 351, 337, 331, 311, 302, 284, 279, 262, 253, 240, 223, 205, 166, 127, 125, 113, 95, 73, 55]}, "positions_Å": "O67 7.88 6.10 11.66; O68 10.45 4.36 11.60; Ru79 7.87 6.09 13.61; Ru80 10.44 4.35 13.47; O91 9.83 6.24 13.64; O92 12.42 4.47 13.61; O93 7.27 7.97 13.65; O100 5.90 5.96 13.59; O101 8.47 4.22 13.61; O102 11.07 2.47 13.57; Si109 8.69 4.85 16.98; C110 9.20 5.58 18.62; H111 8.36 5.93 19.21; H112 9.69 4.78 19.19; H113 9.92 6.40 18.53; C114 7.69 3.34 17.39; H115 8.36 2.61 17.85; H116 7.21 2.86 16.53; H117 6.91 3.58 18.12; C118 10.26 4.40 16.07; H119 10.00 3.57 15.39; H120 11.01 3.99 16.75; H121 10.73 5.28 15.61; C122 6.29 5.99 16.44; N123 7.72 6.09 16.03; C124 8.16 7.43 16.52; H125 5.87 5.03 16.15; H126 5.71 6.79 15.98; H127 6.21 6.11 17.53; H128 9.22 7.56 16.37; H129 7.92 7.53 17.58; H130 7.63 8.21 15.98"}, "notes_on_the_binding": ["In optB88-vdW the atoms' moments differ much from r²SCAN+rVV10's in the surface alone and the bound molecule.", "In rev-vdW-DF2 the atoms' moments differ much from r²SCAN+rVV10's in the surface alone and the bound molecule.", "In RPBE the atoms' moments differ much from r²SCAN+rVV10's in the surface alone and the bound molecule."], "reactions": [{"sort": "scission of its Si–NMe₂ bond", "equation": "SiMe₃(NMe₂) → SiMe₃* + NMe₂*", "reacting_bonds": {"where_the_path's_search_began": "with the molecule's Si brought to an O atom bonded to two Ru, and its N to a Ru atom bonded to five O", "bonds_to_break": ["Si109–N123"], "pairs_that_the_search_drew_together": ["Si109–O106", "N123–Ru82"]}, "outcome": "One saddle was found on the path.", "values": [{"quantity": "barrier, from the bound molecule to the highest saddle", "eV": {"r²SCAN+rVV10": 0.94, "optB88-vdW": 0.89, "rev-vdW-DF2": 0.89, "RPBE": 0.84}, "agreement": "The slab's 3 methods with dispersion span 0.05 eV, or 5% of r²SCAN+rVV10's value."}, {"quantity": "energy of the highest saddle, from the reactants apart", "eV": {"r²SCAN+rVV10": -0.88, "optB88-vdW": -0.93, "rev-vdW-DF2": -0.73, "RPBE": 1.28}}, {"quantity": "reaction energy with all the products on the surface, from the reactants apart", "eV": {"r²SCAN+rVV10": -3.3, "optB88-vdW": -3.2, "rev-vdW-DF2": -2.96, "RPBE": -0.91}}], "notes": ["In the potential, 4 of the 19 paths that were found reached the product with no saddle.", "In optB88-vdW the atoms' moments differ much from r²SCAN+rVV10's in the surface before the step, the path's start, the saddle and the path's end.", "In rev-vdW-DF2 the atoms' moments differ much from r²SCAN+rVV10's in the surface before the step, the path's start, the saddle and the path's end.", "In RPBE the atoms' moments differ much from r²SCAN+rVV10's in the surface before the step, the path's start, the saddle and the path's end."], "states": [{"state": "the path's start", "is": "a minimum", "energy_eV": -1.33, "lengths_Å": {"Si109–N123": 1.86, "Si109–O106": 3.11, "N123–Ru82": 2.4}, "bonded_neighbours_Å": {"Ru82": "O70 1.96, O99 1.98, O102 1.98, O94 1.98, O92 1.98, N123 2.40", "O106": "Ru86 1.91, Ru88 1.92", "Si109": "C114 1.86, C110 1.86, C118 1.89, N123 1.86", "N123": "C122 1.49, C124 1.49, Si109 1.86, Ru82 2.40"}, "bader_charges_e": {"Ru82": 1.76, "O106": -0.85, "Si109": 2.96, "N123": -1.36, "sum over the atoms from the gas": 0.22}, "moments_muB": {"cell": 10.14, "Ru82": -0.96, "O106": 0.39, "Si109": 0.0, "N123": 0.0}, "work_function_eV": 4.77, "dipole_e_Å": 0.66}, {"state": "the saddle", "is": "a saddle", "energy_eV": -0.88, "lengths_Å": {"Si109–N123": 2.08, "Si109–O106": 1.98, "N123–Ru82": 2.22}, "imaginary_wavenumber_per_cm": 53, "bonded_neighbours_Å": {"Ru82": "O94 1.97, O92 1.97, O70 1.98, O99 1.98, O102 1.99, N123 2.22", "O106": "Si109 1.98, Ru86 1.99, Ru88 2.01", "Si109": "C114 1.88, C110 1.90, C118 1.95, O106 1.98, N123 2.08", "N123": "C124 1.48, C122 1.49, Si109 2.08, Ru82 2.22"}, "bader_charges_e": {"Ru82": 1.78, "O106": -1.1, "Si109": 2.93, "N123": -1.23, "sum over the atoms from the gas": 0.36}, "moments_muB": {"cell": 9.49, "Ru82": -1.02, "O106": 0.18, "Si109": 0.0, "N123": 0.0}, "work_function_eV": 5.37, "dipole_e_Å": 0.27}, {"state": "the path's end", "is": "a minimum", "energy_eV": -3.3, "lengths_Å": {"Si109–N123": 4.17, "Si109–O106": 1.67, "N123–Ru82": 1.89}, "bonded_neighbours_Å": {"Ru82": "N123 1.89, O99 1.99, O102 1.99, O70 1.99, O94 1.99, O92 2.00", "O106": "Si109 1.67, Ru86 2.08, Ru88 2.09", "Si109": "O106 1.67, C114 1.86, C118 1.86, C110 1.89", "N123": "C124 1.44, C122 1.44, Ru82 1.89"}, "bader_charges_e": {"Ru82": 1.79, "O106": -1.37, "Si109": 3.04, "N123": -0.96, "sum over the atoms from the gas": 0.88}, "moments_muB": {"cell": 10.57, "Ru82": -0.05, "O106": 0.06, "Si109": 0.0, "N123": 0.0}, "work_function_eV": 4.49, "dipole_e_Å": 0.84}], "vibrations_at_its_top": {"method": "r²SCAN+rVV10, harmonic, with imaginary wavenumbers written as negative", "moving_atoms": "C5H15NOSi", "zero_point_energy_less_the_reactants_eV": 0.1, "wavenumbers_per_cm": [3152, 3128, 3127, 3117, 3113, 3112, 3101, 3099, 3083, 3076, 3036, 3021, 3012, 2987, 2971, 1511, 1494, 1488, 1474, 1465, 1457, 1450, 1444, 1437, 1433, 1424, 1402, 1282, 1262, 1253, 1209, 1159, 1115, 1096, 1001, 887, 871, 851, 822, 790, 758, 701, 679, 624, 572, 531, 501, 492, 445, 423, 383, 352, 342, 340, 321, 305, 282, 268, 236, 227, 212, 206, 190, 153, 142, 96, 88, 44, -64]}, "positions_Å": {"the saddle": "O70 1.76 2.61 11.62; Ru82 1.81 2.66 13.60; Ru86 2.25 6.10 13.63; Ru88 4.83 4.35 13.62; O92 1.16 4.52 13.56; O94 3.78 2.75 13.56; O99 2.40 0.77 13.59; O102 -0.17 2.51 13.63; O106 3.44 5.08 14.86; Si109 3.14 4.44 16.71; C110 4.99 4.79 16.98; H111 5.45 5.47 16.26; H112 5.03 5.26 17.97; H113 5.59 3.89 17.02; C114 2.09 5.95 17.12; H115 2.14 6.09 18.20; H116 1.04 5.87 16.85; H117 2.47 6.85 16.64; C118 3.04 3.54 18.44; H119 2.08 3.13 18.77; H120 3.29 4.33 19.14; H121 3.80 2.77 18.56; C122 2.56 1.63 16.29; N123 2.05 2.93 15.79; C124 0.67 3.09 16.32; H125 3.61 1.51 15.97; H126 1.96 0.81 15.91; H127 2.55 1.60 17.37; H128 0.20 3.97 15.86; H129 0.68 3.26 17.40; H130 0.08 2.20 16.11", "the path's end": "O70 1.78 2.62 11.63; Ru82 1.78 2.62 13.62; Ru86 2.22 6.12 13.59; Ru88 4.87 4.33 13.59; O92 1.16 4.51 13.59; O94 3.77 2.74 13.60; O99 2.40 0.73 13.57; O102 -0.20 2.50 13.57; O106 3.58 5.28 14.93; Si109 4.03 5.92 16.40; C110 5.31 7.29 16.19; H111 4.98 8.13 15.55; H112 5.45 7.80 17.15; H113 6.29 6.93 15.89; C114 2.55 6.64 17.27; H115 2.84 6.92 18.29; H116 1.73 5.92 17.34; H117 2.16 7.52 16.76; C118 4.79 4.58 17.44; H119 4.04 3.86 17.77; H120 5.24 5.01 18.34; H121 5.57 4.04 16.90; C122 2.67 1.73 16.26; N123 1.74 2.55 15.51; C124 0.67 3.15 16.27; H125 3.69 1.96 15.93; H126 2.47 0.67 16.07; H127 2.59 1.92 17.33; H128 0.47 4.16 15.88; H129 0.93 3.23 17.32; H130 -0.25 2.56 16.17"}}, {"sort": "scission of one of its C–H bonds", "equation": "SiMe₃(NMe₂) → C₅H₁₄NSi* + H*, by C–H scission", "reacting_bonds": {"where_the_path's_search_began": "at a C bonded to three H and one N, with the molecule's H brought to an O atom bonded to two Ru, and its C to a Ru atom bonded to five O", "bonds_to_form": ["H128–O103"], "bonds_to_break": ["C124–H128"], "pairs_that_the_search_drew_together": ["C124–Ru79"]}, "outcome": "One saddle was found on the path. The product has a lower form, which a learned potential found and DFT relaxed, and the way to it wasn't calculated. The reaction energy is that form's.", "values": [{"quantity": "barrier, from the bound molecule to the highest saddle", "eV": {"r²SCAN+rVV10": 0.99, "optB88-vdW": 0.94, "rev-vdW-DF2": 0.88, "RPBE": 0.4}, "agreement": "The slab's 3 methods with dispersion span 0.11 eV, or 11% of r²SCAN+rVV10's value."}, {"quantity": "energy of the highest saddle, from the reactants apart", "eV": {"r²SCAN+rVV10": -0.83, "optB88-vdW": -0.89, "rev-vdW-DF2": -0.74, "RPBE": 0.84}}, {"quantity": "reaction energy with all the products on the surface, from the reactants apart", "eV": {"r²SCAN+rVV10": -1.76, "optB88-vdW": -1.65, "rev-vdW-DF2": -1.47, "RPBE": 0.3}}], "notes": ["In optB88-vdW the atoms' moments differ much from r²SCAN+rVV10's in the surface before the step, the path's start, the saddle, the path's end and the settled product.", "In rev-vdW-DF2 the atoms' moments differ much from r²SCAN+rVV10's in the surface before the step, the path's start, the saddle, the path's end and the settled product.", "In RPBE the atoms' moments differ much from r²SCAN+rVV10's in the surface before the step, the path's start, the saddle, the path's end and the settled product."], "states": [{"state": "the saddle", "is": "a saddle", "energy_eV": -0.83, "lengths_Å": {"H128–O103": 1.21, "C124–H128": 1.35, "C124–Ru79": 4.21}, "angles_deg": {"C124–H128–O103": 175}, "imaginary_wavenumber_per_cm": 1382, "bonded_neighbours_Å": {"Ru79": "O67 1.87, O100 1.98, O91 1.98, O101 1.98, O93 1.98", "O103": "H128 1.21, Ru85 1.98, Ru87 1.98", "C124": "H129 1.09, H130 1.09, H128 1.35, N123 1.39", "H128": "O103 1.21, C124 1.35"}, "bader_charges_e": {"Ru79": 1.67, "O103": -0.94, "C124": 0.32, "H128": 0.39, "sum over the atoms from the gas": 0.65}, "moments_muB": {"cell": 10.16, "Ru79": -0.79, "O103": 0.24, "C124": 0.18, "H128": 0.03}, "work_function_eV": 4.12, "dipole_e_Å": 1.09}, {"state": "the settled product", "bonded_neighbours_Å": {"Ru79": "O101 1.96, O67 1.98, O91 1.98, O100 1.98, O93 2.00, C124 2.32", "O103": "H128 0.96, Ru87 2.07, Ru85 2.08", "C124": "H130 1.09, H129 1.09, N123 1.36, Ru79 2.32", "H128": "O103 0.96"}, "bader_charges_e": {"Ru79": 1.67, "O103": -1.11, "C124": 0.34, "H128": 0.57}, "moments_muB": {"cell": 8.49, "Ru79": -1.18, "O103": 0.04, "C124": -0.17, "H128": 0.0}, "work_function_eV": 4.0, "dipole_e_Å": 1.17}]}, {"sort": "a reaction in which its Si–N bond parts", "equation": "SiMe₃(NMe₂) → SiC₃H₉* + C₂H₆N*", "reacting_bonds": {"where_the_path's_search_began": "as in a pose that reacted while it was relaxed", "bonds_to_form": ["Si109–O103"], "bonds_to_break": ["Si109–N123"], "pairs_that_the_search_drew_together": ["N123–Ru79"]}, "outcome": "One saddle was found on the path.", "values": [{"quantity": "barrier, from the bound molecule to the highest saddle", "eV": {"r²SCAN+rVV10": 1.05, "optB88-vdW": 0.93, "rev-vdW-DF2": 0.92, "RPBE": 1.01}, "agreement": "The slab's 3 methods with dispersion span 0.13 eV, or 12% of r²SCAN+rVV10's value."}, {"quantity": "energy of the highest saddle, from the reactants apart", "eV": {"r²SCAN+rVV10": -0.77, "optB88-vdW": -0.89, "rev-vdW-DF2": -0.7, "RPBE": 1.45}}, {"quantity": "reaction energy with all the products on the surface, from the reactants apart", "eV": {"r²SCAN+rVV10": -3.3, "optB88-vdW": -3.2, "rev-vdW-DF2": -2.96, "RPBE": -0.91}}], "notes": ["In optB88-vdW the atoms' moments differ much from r²SCAN+rVV10's in the surface before the step, the path's start, the saddle and the path's end.", "In rev-vdW-DF2 the atoms' moments differ much from r²SCAN+rVV10's in the surface before the step, the path's start, the saddle and the path's end.", "In RPBE the atoms' moments differ much from r²SCAN+rVV10's in the surface before the step, the path's start, the saddle and the path's end."], "states": [{"state": "the saddle", "is": "a saddle", "energy_eV": -0.77, "lengths_Å": {"Si109–O103": 2.26, "Si109–N123": 1.99, "N123–Ru79": 2.25}, "angles_deg": {"N123–Si109–O103": 80}, "imaginary_wavenumber_per_cm": 187, "bonded_neighbours_Å": {"Ru79": "O91 1.96, O67 1.96, O93 1.97, O101 1.98, O100 1.99, N123 2.25", "O103": "Ru85 1.96, Ru87 1.99, Si109 2.26", "Si109": "C110 1.89, C114 1.90, C118 1.91, N123 1.99, O103 2.26", "N123": "C122 1.48, C124 1.49, Si109 1.99, Ru79 2.25"}, "bader_charges_e": {"Ru79": 1.78, "O103": -0.99, "Si109": 2.9, "N123": -1.26, "sum over the atoms from the gas": 0.32}, "moments_muB": {"cell": 9.7, "Ru79": -1.01, "O103": 0.25, "Si109": 0.0, "N123": 0.0}, "work_function_eV": 5.0, "dipole_e_Å": 0.52}, {"state": "the path's end", "is": "a minimum", "energy_eV": -3.3, "lengths_Å": {"Si109–O103": 1.67, "Si109–N123": 4.17, "N123–Ru79": 1.89}, "bonded_neighbours_Å": {"Ru79": "N123 1.89, O100 1.99, O101 1.99, O91 1.99, O93 1.99, O67 1.99", "O103": "Si109 1.67, Ru85 2.08, Ru87 2.09", "Si109": "O103 1.67, C114 1.86, C110 1.86, C118 1.89", "N123": "C122 1.44, C124 1.44, Ru79 1.89"}, "bader_charges_e": {"Ru79": 1.79, "O103": -1.37, "Si109": 3.04, "N123": -0.97, "sum over the atoms from the gas": 0.88}, "moments_muB": {"cell": 10.58, "Ru79": -0.05, "O103": 0.06, "Si109": 0.0, "N123": 0.0}, "work_function_eV": 4.5, "dipole_e_Å": 0.84}]}], "rates": {"about": "Rates are by transition-state theory, from each named method's energies on r²SCAN+rVV10's structures, with a value for each temperature. The spread is the range of the methods' logarithms. rev-vdW-DF2 and optB88-vdW are close kin, so their agreement shows little. Gases are ideal, with their translation, rigid rotation, symmetry number and spin. Calculated vibrations are r²SCAN+rVV10's harmonic ones, of the whole molecule and of the surface's light atoms that it engages. A small imaginary one counts as real, and any under 50 cm⁻¹ is raised to that. Estimated vibrations come from a rule of ours, which turns a gas's rigid motions into soft vibrations and is fitted to calculated ones, so their prefactors are only typical ones. On 919 calculated states, most of them outside that fit, it misses the free energy's thermal part by 12% on average (about 13-fold in a rate at 280 °C), and by far more with bulky ligands, so it's shifted to match a like calculated state where there is one. Every site is taken to cover 0.2 nm², to match the calculated one, to ignore its neighbours and to trap each molecule that strikes it while it's empty. Desorption follows from that by detailed balance. “At once” marks a constant over kT/h, about 10¹³ s⁻¹, where this theory fails and no spread is given. A reaction's rate is how fast an unreacted site is converted for good, if that were its only reaction. A product can fall back until its by-product leaves, or until a further step uses it up, which is assumed to take a second. Only the time that a site spends unreacted is counted, so a rate can exceed that step's. The rate includes the wait for a molecule, so it can't exceed the collisions, and methods that all reach that limit may still differ on the barrier. Tunnelling, other conformers and a weakly bound molecule's free gliding are left out, so the spread isn't the whole error. These are single steps on an ideal face, and not rates of growth.", "celsius": [150, 250, 350, 450], "gas_pressure_Pa": 10, "log10_collisions_with_a_site_per_second": [4.4, 4.3, 4.3, 4.3], "the_whole_molecule": {"vibrations": "calculated", "entropy_of_adsorption_J_per_mol_K_at_250_C_and_1_bar": -239, "desorption": {"log10_prefactor_per_second_at_250_C": 20.6, "arrhenius_activation_energy_eV_at_250_C": {"r²SCAN+rVV10": 1.68, "rev-vdW-DF2": 1.49, "optB88-vdW": 1.68}, "log10_rate_constant_per_second": {"r²SCAN+rVV10": [0.5, 4.4, 7.0, 8.8], "rev-vdW-DF2": [2.9, 6.3, 8.6, 10.2], "optB88-vdW": [0.5, 4.4, 6.9, 8.8], "spread": [2.4, 1.9, 1.7, 1.4]}}, "log10_share_of_sites_taken_if_it_did_not_react": {"r²SCAN+rVV10": [0.0, -0.3, -2.7, -4.6], "rev-vdW-DF2": [0.0, -2.0, -4.3, -5.9], "optB88-vdW": [0.0, -0.3, -2.7, -4.5], "spread": [0.0, 1.7, 1.6, 1.4]}}, "reactions": [{"equation": "SiMe₃(NMe₂) → SiMe₃* + NMe₂*", "vibrations": "calculated", "over_its_transition_state_from_the_bound_molecule": {"log10_prefactor_per_second_at_250_C": 12.5, "arrhenius_activation_energy_eV_at_250_C": {"r²SCAN+rVV10": 0.94, "rev-vdW-DF2": 0.88, "optB88-vdW": 0.89}, "log10_rate_constant_per_second": {"r²SCAN+rVV10": [1.4, 3.5, 4.9, 6.0], "rev-vdW-DF2": [2.0, 4.0, 5.4, 6.4], "optB88-vdW": [2.0, 4.0, 5.4, 6.3], "spread": [0.6, 0.5, 0.5, 0.4]}}, "log10_reverse_rate_constant_per_second": {"r²SCAN+rVV10": [-18.3, -12.7, -8.8, -6.1], "rev-vdW-DF2": [-15.9, -10.7, -7.2, -4.7], "optB88-vdW": [-16.5, -11.2, -7.6, -5.0], "spread": [2.4, 2.0, 1.6, 1.4]}, "log10_chance_that_a_colliding_molecule_reacts_before_it_leaves": {"r²SCAN+rVV10": [-0.1, -0.9, -2.0, -2.8], "rev-vdW-DF2": [-0.9, -2.2, -3.2, -3.8], "optB88-vdW": [0.0, -0.5, -1.6, -2.5], "spread": [0.9, 1.7, 1.6, 1.3]}, "log10_rate_per_site_per_second_if_it_were_the_only_reaction": {"r²SCAN+rVV10": [1.4, 3.1, 2.3, 1.4], "rev-vdW-DF2": [2.0, 2.1, 1.1, 0.5], "optB88-vdW": [2.0, 3.6, 2.7, 1.8], "spread": [0.6, 1.5, 1.6, 1.3]}}, {"equation": "SiMe₃(NMe₂) → C₅H₁₄NSi* + H*, by C–H scission", "note": "By r²SCAN+rVV10 at 150 °C its product mostly falls back, so its rate rests on the assumed further step, and would be higher if that is quicker.", "vibrations": "calculated and estimated", "over_its_transition_state_from_the_bound_molecule": {"log10_prefactor_per_second_at_250_C": 14.8, "log10_rate_constant_per_second": {"r²SCAN+rVV10": [5.2, 7.0, 8.3, 9.2], "rev-vdW-DF2": [6.5, 8.0, 9.1, 9.9], "optB88-vdW": [5.8, 7.5, 8.7, 9.6], "spread": [1.3, 1.0, 0.8, 0.7]}}, "log10_rate_per_site_per_second_if_it_were_the_only_reaction": {"r²SCAN+rVV10": [1.3, 1.0, -1.3, -3.2], "rev-vdW-DF2": [0.1, -1.6, -3.7, -5.3], "optB88-vdW": [0.0, -0.1, -2.2, -4.0], "spread": [1.3, 2.6, 2.4, 2.1]}}, {"equation": "SiMe₃(NMe₂) → SiC₃H₉* + C₂H₆N*", "vibrations": "calculated and estimated", "over_its_transition_state_from_the_bound_molecule": {"log10_prefactor_per_second_at_250_C": 12.7, "log10_rate_constant_per_second": {"r²SCAN+rVV10": [0.4, 2.7, 4.3, 5.5], "rev-vdW-DF2": [1.8, 3.9, 5.3, 6.3], "optB88-vdW": [1.8, 3.9, 5.3, 6.3], "spread": [1.4, 1.2, 1.0, 0.8]}}, "log10_rate_per_site_per_second_if_it_were_the_only_reaction": {"r²SCAN+rVV10": [0.4, 2.4, 1.6, 0.9], "rev-vdW-DF2": [1.8, 2.0, 1.0, 0.4], "optB88-vdW": [1.8, 3.5, 2.6, 1.8], "spread": [1.4, 1.5, 1.6, 1.4]}}]}, "notes_on_the_results": {"doubts": ["This slab's lowest state is magnetic in r²SCAN+rVV10, and more weakly so in RPBE, which wasn't checked against a measurement."]}, "run_times": ["placing of the adsorbate's starts, by geometry alone: 4 s on 4 vCPUs (AMD EPYC).", "relaxations with a learned potential, and not DFT, 2 runs (130 atoms): 2 to 52 s each on one shared H100.", "anneals by molecular dynamics, and relaxations with a learned potential, and not DFT, 4 runs (130 atoms): 50 to 75 s each on one shared H100.", "search for poses with the learned potential PET-MAD-S 1.6.0 and D3 (130 atoms): 1,018 s on 16 vCPUs (Intel Xeon).", "search for poses with the learned potential PET-OMat-S 1.0.0 and D3 (130 atoms): 895 s on 16 vCPUs (AMD EPYC).", "r²SCAN+rVV10 relaxation, with the learned potential PET-MAD choosing the steps, 10 runs (108 to 130 atoms): 638 to 2,722 s each on 32 vCPUs (AMD EPYC, Intel Xeon).", "r²SCAN+rVV10 single point, with a search for lower electronic states, 14 runs (108 to 130 atoms): 415 to 1,178 s each on 32 vCPUs (AMD EPYC, Intel Xeon).", "r²SCAN+rVV10 relaxation of a molecule in the DFT code, with the learned potential PET-MAD choosing the steps (22 atoms): 37 s on 8 vCPUs (AMD EPYC).", "r²SCAN+rVV10 single point of a molecule in the DFT code, with a search for lower electronic states (22 atoms): 38 s on 8 vCPUs (AMD EPYC).", "search for the step's paths with the learned potential PET-MAD and D3(BJ), 2 runs (130 atoms): 3,742 to 4,621 s each on 16 vCPUs (AMD EPYC).", "r²SCAN+rVV10 search for saddles and their ends in the DFT code, with the learned potential PET-MAD choosing the steps, 3 runs (130 atoms): 7,741 to 31,159 s each on 32 vCPUs (AMD EPYC, Intel Xeon).", "rev-vdW-DF2 single point of a molecule in the DFT code, with a search for lower electronic states (22 atoms): 22 s on 8 vCPUs (AMD EPYC).", "optB88-vdW single point of a molecule in the DFT code, with a search for lower electronic states (22 atoms): 22 s on 8 vCPUs (AMD EPYC).", "RPBE single point of a molecule in the DFT code, with a search for lower electronic states (22 atoms): 19 s on 8 vCPUs (AMD EPYC).", "rev-vdW-DF2 single point, with a search for lower electronic states, 3 runs (108 to 130 atoms): 255 to 855 s each on 32 vCPUs (AMD EPYC, Intel Xeon).", "optB88-vdW single point, with a search for lower electronic states, 3 runs (108 to 130 atoms): 238 to 620 s each on 32 vCPUs (AMD EPYC, Intel Xeon).", "RPBE single point, with a search for lower electronic states, 3 runs (108 to 130 atoms): 272 to 449 s each on 32 vCPUs (AMD EPYC).", "rev-vdW-DF2 single points on 3 structures in the DFT code, with a search for lower electronic states, 3 runs (130 atoms): 1,002 to 2,031 s each on 32 vCPUs (AMD EPYC, Intel Xeon).", "optB88-vdW single points on 3 structures in the DFT code, with a search for lower electronic states, 3 runs (130 atoms): 840 to 998 s each on 32 vCPUs (AMD EPYC).", "RPBE single points on 3 structures in the DFT code, with a search for lower electronic states, 3 runs (130 atoms): 713 to 1,248 s each on 32 vCPUs (AMD EPYC).", "r²SCAN+rVV10 force constants by finite differences in the DFT code, 13 runs (108 to 130 atoms): 1,005 to 12,317 s each on 32 vCPUs (AMD EPYC, Intel Xeon).", "r²SCAN+rVV10 force constants by finite differences in the DFT code (22 atoms): 930 s on 8 vCPUs (AMD EPYC)."]}